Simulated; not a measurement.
{"formula": "C5H6O6U", "space_group": "P2_1/c", "property": "surface energy and band edges", "of": {"face": "(0 1 1)", "termination": "O, with half a plane of O at 0.18 Å and H at 0.50 Å beneath it as cut"}, "method": {"name": "r²SCAN+rVV10 on a slab, with HSE06 for the band edges that are marked so", "program": "dft", "known_error": "In our tests on ten faces, ionisation energies were on average 0.4 eV off in HSE06 and 0.8 in r²SCAN, and up to 1.1 and 1.7 too low (MgO), and seven faces' affinities 0.3 and 0.4 eV off on average, and up to 0.9 and 1.2; the surface energy is untested."}, "notes": ["The band edges are the crystal's own, and leave out the face's states in the gap.", "Layers, chains or molecules can stay where the learned potential left them, with forces under the limit, so the outer atoms' moves are unsure.", "The cut isn't flat, but goes round some atoms.", "The cut breaks 4.1 U–O (2.28 to 2.34 Å) bonds per nm², for the two new faces together.", "The slab is bare and stoichiometric. A learned potential (PET-OMat) chose its cut and starting positions, from which r²SCAN+rVV10 relaxed it, with its middle held. A reconstruction may have been missed.", "The remaining notes are on the crystal's structure and ground state.", "Where empty 5f levels set the gap, that in r²SCAN+rVV10 can be far narrower than a hybrid functional's, and we haven't tested it against measurement.", "With spin–orbit coupling a gap in r²SCAN+rVV10 is usually too narrow, so it needn't be nearer the real one than the gap without."], "caution": "Some of these results are doubtful; see the notes after them.", "values": {"surface_energy_J_per_m2": 0.5, "ionisation_energy_eV": 7.95, "electron_affinity_eV": 5.05, "ionisation_energy_hse06_eV": 8.79, "electron_affinity_hse06_eV": 4.12, "gap_at_face_eV": 1.41, "filled_surface_states_above_valence_top_eV": 1.32, "empty_surface_states_below_conduction_bottom_eV": 0.17, "tensile_surface_stress_averaged_over_directions_N_per_m": 0.3, "outer_atoms_move_out_from_slab_middle_A": {"O": -0.1}}, "structure": {"cell": {"a": 5.912, "b": 9.172, "c": 13.87, "beta": 88.69}, "sites": [["U", "4e", 0.0822, 0.219, 0.0047], ["H", "4e", 0.1413, 0.6312, 0.7588], ["H", "4e", 0.2522, 0.1052, 0.7459], ["H", "4e", 0.2813, 0.5839, 0.2717], ["H", "4e", 0.3656, 0.0899, 0.3294], ["H", "4e", 0.3872, 0.6742, 0.6948], ["H", "4e", 0.42, 0.5869, 0.8721], ["C", "4e", 0.1834, 0.5315, 0.128], ["C", "4e", 0.2315, 0.0191, 0.1517], ["C", "4e", 0.298, 0.5832, 0.7296], ["C", "4e", 0.3128, 0.4996, 0.2175], ["C", "4e", 0.4354, 0.5162, 0.8093], ["O", "4e", 0.0671, 0.6464, 0.1225], ["O", "4e", 0.1128, 0.5293, 0.5813], ["O", "4e", 0.1678, 0.7404, 0.4241], ["O", "4e", 0.1992, 0.0591, 0.5591], ["O", "4e", 0.281, 0.1518, 0.1518], ["O", "4e", 0.3331, 0.1898, 0.9345]], "relaxed_in": "r²SCAN+rVV10", "starting_structure": "a measured one from the Crystallography Open Database", "slab": {"atoms": 216, "thickness_A": 22.9, "surface_cell": {"a": 5.91, "b": 16.63, "gamma": 91.1}}}, "ground_state": {"method": "r²SCAN+rVV10", "program": "dft", "energy_above_hull_meV_per_atom": 128, "magnetic_order": "none"}, "notes_on_the_results": {"notes": ["Relaxing moves O atoms by up to 1.5 Å, so the values are of a face that has rearranged, and may no longer end as it was cut.", "The band edges in HSE06 rest on its gap for the crystal, of 4.66 eV. Spin–orbit coupling, which is left out, may narrow this gap, as it does those of UO₃'s forms by 0.4 to 1.0 eV (Wei et al., 2025). Without it, HSE06's gaps for four of those are 0.3 to 1.3 eV wider than the measured ones. A uranyl group also absorbs light from about 2.5 eV (Skrodzki et al., 2018, Sci. Rep. 8, 11629), by an excitation within the group, which a band gap leaves out.", "The values leave out spin–orbit coupling, which takes the crystal's gap from 2.90 to 2.58 eV, and can move both band edges.", "Another cut of this face gives 0.53 J/m².", "The remaining notes are on the crystal's structure and ground state.", "Its volume ends 5% smaller than in the measured structure from which it began. The calculation leaves out thermal and zero-point expansion.", "The ground state's band edges weren't searched for again with spin–orbit coupling, so its gap with that may be too wide."]}, "run_times": {"this_property": ["The learned potential PET-OMat, first guess at the structure, which DFT may not use (72 atoms): 40 s on 4 vCPUs (AMD EPYC).", "The learned potential PET-OMat, screening and relaxations of candidate slabs, 6 runs: from 14 s (at most 128 atoms) to 18 min (at most 200 atoms, 5 faces) on 16 vCPUs (AMD EPYC), summing to 47 min.", "r²SCAN+rVV10 relaxation in a fixed cell, 8 runs (cell with vacuum): from 90 s (144 atoms, 3 k-points, 13 steps) to 6.8 min (216 atoms, 4 k-points, 9 steps) on 16 vCPUs, summing to 22 min.", "r²SCAN+rVV10 single point, 15 runs: from 10 s (72 atoms, 24 k-points) to 1.8 min (144 atoms, 8 k-points, cell with vacuum) on 16 vCPUs, summing to 13 min.", "r²SCAN+rVV10 single point with band energies, 5 runs: from 21 s (72 atoms, 18 k-points, bands at 1 k-point) to 6.5 min (216 atoms, 6 k-points, bands at 14 k-points, cell with vacuum) on 16 vCPUs, summing to 17 min.", "HSE06 single point with band energies (72 atoms, 18 k-points, bands at 1 k-point): 4.4 min on 32 vCPUs (AMD EPYC).", "HSE06 single point, 3 runs (144 atoms, cell with vacuum): from 37 min (2 k-points) to 2.6 h (3 k-points) on 32 vCPUs, summing to 4.1 h.", "HSE06 single point (144 atoms, 3 k-points, cell with vacuum): 82 min on 16 vCPUs (Intel Xeon).", "Together these used 182 vCPU-hours.", "These runs were for 4 cuts of its faces together."]}}